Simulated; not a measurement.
{"formula": "Ni2NbGa", "space_group": "Fm-3m", "property": "cell", "units": {"volume": "Å³ per atom", "a": "Å"}, "notes": ["A calculated cell leaves out zero-point and thermal expansion, unless its method names them.", "The starting structure is a calculated one from the Materials Project, with 4 atoms in the primitive cell.", "A method without structure_from relaxed the crystal itself. Its time sums all of its runs on this crystal, with any search of magnetic orders. A method with structure_from starts from that ground state, whose runs its time leaves out, and so does one with relaxed_again_from, which then relaxes the crystal by its own method. Runs on elements and free atoms, which many crystals share, are mostly left out too. Machines differ, so like runs' times can differ severalfold. K-points are counted before symmetry."], "calculated": {"learned potentials": [{"method": "MACE-MPA-0 (a learned potential that was trained on PBE), at its own relaxed structure and not DFT's", "program": "UPET 0.3.1; MACE 0.3.16; ASE 3.30", "calculation": "a look by learned potentials", "values": {"volume": 13.48}, "vCPU_hours": 0.84, "longest_run": "The learned potentials MACE-MPA-0, PET-MAD, PET-OMat and PET-OMATPES, relaxation in each (24 atoms): 57 s on 4 vCPUs (AMD EPYC)", "time_is_shared_with": ["PET-OMATPES", "PET-OMat"]}, {"method": "PET-OMat (a learned potential that was trained on PBE), at its own relaxed structure and not DFT's", "program": "UPET 0.3.1; MACE 0.3.16; ASE 3.30", "calculation": "a look by learned potentials", "values": {"volume": 13.45}, "vCPU_hours": 0.84, "longest_run": "The learned potentials MACE-MPA-0, PET-MAD, PET-OMat and PET-OMATPES, relaxation in each (24 atoms): 57 s on 4 vCPUs (AMD EPYC)", "time_is_shared_with": ["PET-OMATPES", "MACE-MPA-0"]}, {"method": "PET-OMATPES (a learned potential that was trained on r²SCAN), at its own relaxed structure and not DFT's", "program": "UPET 0.3.1; MACE 0.3.16; ASE 3.30", "calculation": "a look by learned potentials", "values": {"volume": 13.16}, "vCPU_hours": 0.84, "longest_run": "The learned potentials MACE-MPA-0, PET-MAD, PET-OMat and PET-OMATPES, relaxation in each (24 atoms): 57 s on 4 vCPUs (AMD EPYC)", "time_is_shared_with": ["PET-OMat", "MACE-MPA-0"]}], "the local density approximation": [{"method": "LDA", "program": "our DFT code", "values": {"volume": 12.55, "a": 5.856}, "vCPU_hours": 0.074, "longest_run": "Our DFT code, LDA single point with band energies (4 atoms, 1,024 k-points, bands at 145 k-points): 14 s on 4 vCPUs (Intel Xeon)"}], "GGAs": [{"method": "BLYP", "program": "our DFT code", "values": {"volume": 14.03, "a": 6.078}, "vCPU_hours": 0.13, "longest_run": "Our DFT code, BLYP single point (8 atoms, 256 k-points, spin-polarised, light settings): 23 s on 4 vCPUs (Intel Xeon)"}, {"method": "PBE", "program": "VASP 6.6.1", "values": {"volume": 13.44, "a": 5.991}}, {"method": "PBE", "program": "our DFT code", "values": {"volume": 13.42, "a": 5.989}, "vCPU_hours": 0.13, "longest_run": "Our DFT code, PBE single point (8 atoms, 432 k-points, spin-polarised, light settings): 18 s on 4 vCPUs (Intel Xeon)"}, {"method": "PBEsol", "program": "our DFT code", "values": {"volume": 12.9, "a": 5.91}, "vCPU_hours": 0.077, "longest_run": "Our DFT code, PBEsol single point with band energies (4 atoms, 1,024 k-points, bands at 145 k-points): 14 s on 4 vCPUs (Intel Xeon)"}, {"method": "PBEsol", "program": "VASP 6.6.1", "values": {"volume": 12.91, "a": 5.911}}, {"method": "revPBE", "program": "our DFT code", "values": {"volume": 13.64, "a": 6.021}, "vCPU_hours": 0.13, "longest_run": "Our DFT code, revPBE single point (8 atoms, 256 k-points, spin-polarised, light settings): 22 s on 4 vCPUs (Intel Xeon)"}, {"method": "RPBE", "program": "our DFT code", "values": {"volume": 13.73, "a": 6.034}, "vCPU_hours": 0.13, "longest_run": "Our DFT code, RPBE relaxation (4 atoms, 16×16×16 k-mesh, 4 steps): 26 s on 4 vCPUs (Intel Xeon)"}], "GGAs with dispersion forces": [{"method": "BEEF-vdW", "program": "VASP 6.6.1", "values": {"volume": 13.6, "a": 6.015}}, {"method": "optB86b-vdW", "program": "VASP 6.6.1", "values": {"volume": 13.16, "a": 5.95}}, {"method": "optB88-vdW", "program": "VASP 6.6.1", "values": {"volume": 13.4, "a": 5.985}}, {"method": "PBE+D3", "program": "our DFT code", "values": {"volume": 12.97, "a": 5.921}, "vCPU_hours": 0.074, "longest_run": "Our DFT code, PBE+D3 relaxation (4 atoms, 9×9×9 k-mesh, 5 steps): 14 s on 4 vCPUs (Intel Xeon)"}, {"method": "rev-vdW-DF2", "program": "VASP 6.6.1", "values": {"volume": 13.21, "a": 5.957}}, {"method": "revPBE+D3", "program": "our DFT code", "values": {"volume": 12.77, "a": 5.891}, "vCPU_hours": 0.083, "longest_run": "Our DFT code, revPBE+D3 relaxation (4 atoms, 16×16×16 k-mesh, 4 steps): 28 s on 4 vCPUs (Intel Xeon)"}, {"method": "rVV10", "program": "VASP 6.6.1", "values": {"volume": 13.66, "a": 6.023}}, {"method": "vdW-DF-cx", "program": "VASP 6.6.1", "values": {"volume": 13.0, "a": 5.924}}, {"method": "vdW-DF2", "program": "VASP 6.6.1", "values": {"volume": 14.41, "a": 6.132}}, {"method": "vdW-DF3-opt2", "program": "VASP 6.6.1", "values": {"volume": 13.17, "a": 5.951}}], "meta-GGAs": [{"method": "LAK", "program": "VASP 6.6.1", "values": {"volume": 13.61, "a": 6.016}}, {"method": "MS2", "program": "VASP 6.6.1", "values": {"volume": 12.96, "a": 5.919}}, {"method": "OFR2", "program": "VASP 6.6.1", "values": {"volume": 12.98, "a": 5.923}}, {"method": "revTPSS", "program": "VASP 6.6.1", "values": {"volume": 12.91, "a": 5.912}}, {"method": "r²SCAN", "program": "our DFT code", "values": {"volume": 13.06, "a": 5.934}, "vCPU_hours": 0.14, "longest_run": "Our DFT code, r²SCAN relaxation (4 atoms, 16×16×16 k-mesh, 4 steps): 27 s on 4 vCPUs (Intel Xeon Platinum 8259CL)"}, {"method": "r²SCAN", "program": "VASP 6.6.1", "values": {"volume": 13.05, "a": 5.933}}, {"method": "r²SCAN", "program": "ABINIT 10.8.3", "values": {"volume": 13.09, "a": 5.939}}, {"method": "r²SCAN+D3", "program": "our DFT code", "values": {"volume": 12.86, "a": 5.904}, "vCPU_hours": 0.19, "longest_run": "Our DFT code, r²SCAN+D3 single point (8 atoms, 432 k-points, spin-polarised, light settings): 33 s on 4 vCPUs (Intel Xeon)"}, {"method": "r²SCAN+D4", "program": "our DFT code", "values": {"volume": 12.96, "a": 5.919}, "vCPU_hours": 0.16, "longest_run": "Our DFT code, r²SCAN+D4 relaxation (4 atoms, 16×16×16 k-mesh, 4 steps): 28 s on 4 vCPUs (Intel Xeon)"}, {"method": "r²SCAN+rVV10", "program": "our DFT code", "values": {"volume": 12.94, "a": 5.916}, "vCPU_hours": 0.13, "longest_run": "Our DFT code, r²SCAN+rVV10 single point (8 atoms, 432 k-points, spin-polarised, light settings): 13 s on 4 vCPUs (Intel Xeon Platinum 8488C)"}, {"method": "r²SCAN-L", "program": "VASP 6.6.1", "values": {"volume": 13.25, "a": 5.963}}], "hybrid functionals": [{"method": "B3LYP", "program": "our DFT code", "values": {"volume": 13.52, "a": 6.004}, "vCPU_hours": 1.5, "longest_run": "Our DFT code, B3LYP single point (4 atoms, 432 k-points, spin-polarised): 2.1 min on 16 vCPUs (Intel Xeon)"}, {"method": "HSE06", "program": "our DFT code", "values": {"volume": 13.02, "a": 5.927}, "vCPU_hours": 0.82, "longest_run": "Our DFT code, HSE06 single point (4 atoms, 432 k-points, spin-polarised): 45 s on 16 vCPUs (Intel Xeon)"}, {"method": "HSE06+D3", "program": "our DFT code", "values": {"volume": 12.47, "a": 5.844}, "vCPU_hours": 0.77, "longest_run": "Our DFT code, HSE06+D3 relaxation (4 atoms, 432 k-points, 4 steps): 52 s on 16 vCPUs (AMD EPYC)"}, {"method": "HSEsol", "program": "our DFT code", "values": {"volume": 12.69, "a": 5.877}, "vCPU_hours": 0.92, "longest_run": "Our DFT code, HSEsol relaxation (4 atoms, 432 k-points, 4 steps): 58 s on 16 vCPUs (Intel Xeon)"}, {"method": "PBE0", "program": "our DFT code", "values": {"volume": 13.0, "a": 5.926}, "vCPU_hours": 1.6, "longest_run": "Our DFT code, PBE0 relaxation (4 atoms, 432 k-points, 3 steps): 1.8 min on 16 vCPUs (Intel Xeon)"}, {"method": "r²SCAN0", "program": "our DFT code", "values": {"volume": 12.82, "a": 5.897}, "vCPU_hours": 1.2, "longest_run": "Our DFT code, r²SCAN0 single point (4 atoms, 432 k-points, spin-polarised): 71 s on 16 vCPUs (AMD EPYC)"}, {"method": "r²SCANh", "program": "our DFT code", "values": {"volume": 12.95, "a": 5.918}, "vCPU_hours": 1.0, "longest_run": "Our DFT code, r²SCANh single point (4 atoms, 432 k-points, spin-polarised): 74 s on 16 vCPUs (Intel Xeon)"}]}, "without_a_value": [{"methods": ["SCAN in VASP"], "why": "Our set-up doesn't run it."}, {"methods": ["AM05 in VASP"], "why": "It gave no result. The structure did not settle into a minimum."}, {"methods": ["PBE+U in our DFT code"], "why": "Our set-up doesn't run it: PBE+U's Hubbard U and elements' energies were fitted to oxides, and don't hold in an alloy."}]}